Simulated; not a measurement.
{"formula": "K2Si2O5", "space_group": "Cc", "property": "relaxed structure and ground state", "method": {"name": "rVV10", "program": "VASP 6.6.1", "in_general": "The crystal is relaxed with density functional theory in VASP, a plane-wave PAW code, using rVV10, a nonlocal van der Waals functional, with spin. DFT starts from a learned potential's guess (PET-MAD or PET-OMat) where that lies near the starting structure, and from the starting structure too where the guess goes far. A few collinear magnetic orders are tried wherever a moment survives, and the relaxation keeps the starting symmetry unless such an order lowers it. All this is at 0 K, for perfectly ordered crystals, without zero-point energy, spin–orbit coupling or a Hubbard U. VASP gives the energies, forces and stresses, and our own optimiser moves the atoms and the cell, with the stress corrected for the finite cutoff."}, "structure": {"cell": {"a": 16.35, "b": 11.319, "c": 9.967, "beta": 115.84}, "sites": [["K", "4a", 0, 0.0142, 0], ["K", "4a", 0.0145, 0.241, 0.7659], ["K", "4a", 0.0544, 0.4786, 0.9543], ["K", "4a", 0.154, 0.2258, 0.6076], ["K", "4a", 0.3009, 0.2334, 0.0059], ["K", "4a", 0.3569, 0.2422, 0.4167], ["Si", "4a", 0.1007, 0.27, 0.221], ["Si", "4a", 0.1931, 0.023, 0.362], ["Si", "4a", 0.2166, 0.4847, 0.8082], ["Si", "4a", 0.3215, 0.0187, 0.707], ["Si", "4a", 0.3386, 0.4829, 0.6493], ["Si", "4a", 0.4404, 0.2514, 0.8077], ["O", "4a", 0.0373, 0.3016, 0.3111], ["O", "4a", 0.0416, 0.2418, 0.05], ["O", "4a", 0.1102, 0.0601, 0.7684], ["O", "4a", 0.1542, 0.3841, 0.8255], ["O", "4a", 0.1655, 0.3879, 0.2435], ["O", "4a", 0.1754, 0.1681, 0.3276], ["O", "4a", 0.2266, 0.0118, 0.5464], ["O", "4a", 0.2507, 0.437, 0.6804], ["O", "4a", 0.2859, 0.0129, 0.841], ["O", "4a", 0.3074, 0.4824, 0.4657], ["O", "4a", 0.3568, 0.1577, 0.7079], ["O", "4a", 0.3765, 0.3943, 0.2274], ["O", "4a", 0.3939, 0.0822, 0.2324], ["O", "4a", 0.4151, 0.3732, 0.7031], ["O", "4a", 0.4558, 0.2722, 0.9741]], "relaxed_in": "rVV10", "starting_structure": "a measured one from the Crystallography Open Database", "before_relaxation": {"space_group": "Cc", "cell": {"a": 16.322, "b": 11.243, "c": 9.919, "beta": 115.97}, "sites": [["K", "4a", 0, 0.0149, 0], ["K", "4a", 0.0161, 0.2396, 0.7638], ["K", "4a", 0.0547, 0.4792, 0.95], ["K", "4a", 0.1553, 0.2254, 0.6055], ["K", "4a", 0.3037, 0.2333, 0.0013], ["K", "4a", 0.3578, 0.2432, 0.4129], ["Si", "4a", 0.1009, 0.27, 0.2184], ["Si", "4a", 0.1951, 0.0246, 0.3571], ["Si", "4a", 0.2157, 0.486, 0.8062], ["Si", "4a", 0.3231, 0.0186, 0.7031], ["Si", "4a", 0.3374, 0.4822, 0.6475], ["Si", "4a", 0.4413, 0.2522, 0.8048], ["O", "4a", 0.0373, 0.2969, 0.3052], ["O", "4a", 0.0428, 0.2431, 0.0485], ["O", "4a", 0.1147, 0.0592, 0.7687], ["O", "4a", 0.1551, 0.384, 0.8209], ["O", "4a", 0.1637, 0.3885, 0.2445], ["O", "4a", 0.1739, 0.1672, 0.3204], ["O", "4a", 0.2318, 0.0157, 0.5409], ["O", "4a", 0.2513, 0.4411, 0.6821], ["O", "4a", 0.2847, 0.0087, 0.8315], ["O", "4a", 0.3049, 0.4824, 0.4651], ["O", "4a", 0.3608, 0.1557, 0.713], ["O", "4a", 0.3781, 0.3965, 0.2247], ["O", "4a", 0.3949, 0.0816, 0.2278], ["O", "4a", 0.411, 0.3718, 0.6987], ["O", "4a", 0.4587, 0.2742, 0.9705]]}}, "values": {"volume_Å3_per_atom": 15.37, "density_g_per_cm3": 2.57, "formation_energy_eV_per_atom": -2.635, "band_gap_eV": 4.12, "least_direct_gap_eV": 4.12, "magnetic_order": "none"}, "measured": ["Measured at 150 K: a = 16.322 Å, b = 11.243 Å, c = 9.919 Å and β = 115.97° (Acta Crystallographica B, 1998; COD 2003026). The relaxed volume is 1.4% larger. In the measured cell, the relaxed fractional coordinates put every atom within 0.10 Å of its measured place."], "notes_on_the_results": {"notes": ["Relaxed K₂Si₂O₅: space group Cc, 54 atoms in the primitive cell, 15.37 Å³ per atom, 2.57 g/cm³", "Neighbours: K1 has 9 O at 2.63 to 3.54 Å, 5 Si at 3.36 to 3.61 Å and 3 K (1 at 3.47, 1 at 3.54 and 1 at 3.55 Å) [1 more O at 3.71 Å]. K2 has 6 O at 2.57 to 2.73 Å [KO₆ octahedron, angles 83 to 100°]. K3 has 6 O at 2.68 to 3.16 Å [4 more O at 3.65 to 3.74 Å]. K4 has 8 O at 2.76 to 3.11 Å [1 more O at 3.39 Å]. K5 has 7 O at 2.71 to 3.25 Å [2 more O at 3.57 Å]. K6 has 9 O at 2.67 to 3.28 Å [1 more O at 3.78 Å]. Si1, Si2, Si3, Si4, Si5 and Si6 have 4 O at 1.58 to 1.69 Å [SiO₄ tetrahedron, angles 100 to 119°]. O1, O6, O9 and O11 have 2 Si at 1.67 to 1.68 Å (135 to 145° apart) and 2 K at 2.82 to 3.11 Å. O2, O4, O12, O13 and O15 have 1 Si at 1.58 to 1.59 Å and 4 K at 2.61 to 2.92 Å. O3 has 1 Si at 1.58 Å and 5 K (3 at 2.57 to 2.76 and 2 at 3.53 to 3.57 Å). O5 has 2 Si at 1.65 and 1.66 Å (160° apart) and 2 K at 2.85 and 3.28 Å. O7 has 2 Si at 1.68 Å (140° apart) and 3 K (1 at 2.88, 1 at 3.13 and 1 at 3.54 Å). O8 has 2 Si at 1.68 and 1.69 Å (129° apart) and 2 K at 2.78 and 3.16 Å. O10 and O14 have 2 Si at 1.67 to 1.68 Å (139° apart) and 3 K at 2.94 to 3.25 Å. The shortest Si–Si distance is 3.04 Å and K–K 3.18 Å.", "Formation energy: −2.635 eV per atom, from bcc K (space group Im-3m), Si (space group Fd-3m) and O₂ molecules.", "Magnetism: no moments survive from a start with parallel spins.", "Band gap (rVV10): 4.12 eV, direct, at Γ."]}, "run_times": {"this_calculation": ["The learned potential PET-MAD, first guess at the structure, which DFT may not use (54 atoms): 21 s on 4 vCPUs (AMD EPYC).", "VASP, rVV10 single point, 2 runs (54 atoms): 3.8 min (9 k-points, spin-polarised, light settings) and 21 min (24 k-points) on 32 vCPUs (AMD EPYC).", "The learned potential PET-OMat, finite-difference Hessian to precondition DFT's relaxation (54 atoms): 25 s on 4 vCPUs (AMD EPYC).", "VASP, rVV10 relaxation (54 atoms, 9 k-points, 5 steps): 42 min on 32 vCPUs (AMD EPYC).", "VASP, rVV10 single point with band energies (54 atoms, 12 k-points, bands at 58 k-points): 33 min on 32 vCPUs (AMD EPYC).", "Together these used 53 vCPU-hours."]}}